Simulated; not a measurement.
{"formula": "ZnSe", "space_group": "R3m", "property": "spin–orbit splittings at the band edges", "method": {"name": "r²SCAN with spin–orbit coupling", "program": "dft", "known_error": "In our tests on 11 semiconductors with no atom heavier than tellurium, r²SCAN's split-off energies were typically 5% under the measured ones (in Carrier and Wei, arXiv:cond-mat/0403409), while its gaps are usually too narrow, and its spin splittings have had only one test against measurement (Sakano et al., arXiv:1205.3005)."}, "notes": ["The bands, and so the gap, were made self-consistent with spin–orbit coupling, with no atom moved.", "The remaining notes are on the crystal's structure and ground state.", "The gap in r²SCAN is typically 20 to 30% too narrow, by our tests."], "caution": "Some of these results are doubtful; see the notes after them.", "values": {"r²SCAN_gap_without_the_coupling_eV": 1.88, "r²SCAN_gap_with_the_coupling_eV": 1.76, "valence_top_at": "Γ", "conduction_bottom_at": "Γ", "valence_spin_splitting_meV": 0, "valence_spin_splitting_coefficient_α_eV_Å": "under 0.05", "conduction_spin_splitting_meV": 0, "conduction_spin_splitting_coefficient_α_eV_Å": "under 0.05"}, "measured": ["Measured on ZnSe (F-43m): band gap 2.69 eV (direct).", "Measured on ZnSe (cubic, F-43m): band gap 2.67 eV (300 K).", "Measured on ZnSe (F-43m): band gap 2.58 eV (298 K, direct)."], "structure": {"cell": {"a": 4.004, "c": 58.965}, "sites": [["Zn", "3a", 0, 0, 0], ["Zn", "3a", 0, 0, 0.1112], ["Zn", "3a", 0, 0, 0.2224], ["Zn", "3a", 0, 0, 0.3889], ["Zn", "3a", 0, 0, 0.6112], ["Zn", "3a", 0, 0, 0.8334], ["Se", "3a", 0, 0, 0.0416], ["Se", "3a", 0, 0, 0.1528], ["Se", "3a", 0, 0, 0.264], ["Se", "3a", 0, 0, 0.4306], ["Se", "3a", 0, 0, 0.6528], ["Se", "3a", 0, 0, 0.8751]], "relaxed_in": "r²SCAN", "starting_structure": "a calculated one from the Alexandria database"}, "ground_state": {"method": "r²SCAN", "program": "dft", "energy_above_hull_meV_per_atom": 0, "magnetic_order": "none"}, "notes_on_the_results": {"notes": ["Without the coupling, the valence edge at Γ has three levels within 31 meV. With it, the second pair of levels there lies 20 meV lower than the first, and the third 253 meV lower. The closest fit to one threefold level has a split-off energy of 242 meV. That doesn't count as a value, since without the coupling another level lies only 219 meV beyond them, and may be among those pairs.", "Without the coupling, the conduction edge isn't a threefold level that lies clear of the other bands, so it gets no split-off energy.", "Spins at the valence edge: the band's two branches lie within 1 meV of each other. Near Γ they have no splitting that is linear in k, or one with a coefficient under 0.05 eV Å. The fit gives about 0.007, which is too small to be resolved here.", "Spins at the conduction edge: the band's two branches lie within 1 meV of each other. Near Γ they have no splitting that is linear in k, or one with a coefficient under 0.05 eV Å. The fit gives about 0.012, which is too small to be resolved here."]}, "run_times": {"this_property": ["r²SCAN+SOC single point with band energies (12 atoms, 49 k-points, with a search for the band edges over many further k-points): 38 s on 16 vCPUs (AMD EPYC)."]}}